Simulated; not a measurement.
{"formula": "K2MgMnBr6", "space_group": "P2_1/c", "property": "Bader charges", "method": {"name": "r²SCAN+U+rVV10 (U = 1.7 eV on Mn), with Bader's analysis of the density", "program": "our DFT code", "known_error": "In our tests on over 100 crystals, our DFT code's and VASP's mean charges of an element differed by 0.01 e in the median, and by about 0.3 e at most, in perchlorates, where our DFT code's match a calculation with all the electrons."}, "notes": ["A Bader charge is not an oxidation state: in a salt it's usually smaller, and in an alloy it also counts how the atoms share the space.", "Our own script averages the atoms' charges, and gives any maximum of the density on a bond between two like atoms of a non-metal or metalloid to those atoms.", "The remaining notes are on the crystal's structure and ground state.", "In our tests on five chlorides and bromides, the gap in r²SCAN with a U was up to 1.5 eV too narrow.", "r²SCAN+U+rVV10 can choose the wrong magnetic order, or give one to a crystal that really has none."], "structure": {"cell": {"a": 7.238, "b": 7.509, "c": 12.698, "beta": 124.73}, "sites": [["K", "4e", 0.2736, 0.0709, 0.75], ["Mg", "2a", 0, 0, 0], ["Mn", "2d", 0.5, 0, 0.5], ["Br", "4e", 0.1666, 0.0079, 0.2491], ["Br", "4e", 0.2367, 0.7009, 0.0402], ["Br", "4e", 0.3422, 0.1993, 0.0404]], "relaxed_in": "r²SCAN+U+rVV10 (U = 1.7 eV on Mn)", "starting_structure": "a calculated one from the Alexandria database"}, "values": {"mean_charges_e": {"K": 0.85, "Mg": 1.72, "Mn": 1.38, "Br": -0.8}, "mean_basin_volumes_Å3": {"K": 21.1, "Mg": 6.0, "Mn": 12.3, "Br": 37.2}}, "ground_state": {"method": "r²SCAN+U+rVV10", "program": "our DFT code", "energy_above_hull_meV_per_atom": 26, "magnetic_order": "antiferromagnetic"}, "run_times": {"this_property": ["Our DFT code, r²SCAN+U+rVV10 single point with Bader charges (20 atoms, 72 k-points, spin-polarised): 51 s on 16 vCPUs (Intel Xeon)."]}}